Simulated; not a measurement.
{"formula": "BeSe", "space_group": "F-43m", "property": "formation and cohesive energy", "units": {"formation energy": "eV per atom", "cohesive energy": "eV per atom"}, "notes": ["These energies are for 0 K, without zero-point motion, and without spin–orbit coupling unless their method names it.", "The starting structure is a calculated one from the Materials Project, with 2 atoms in the primitive cell.", "A method without structure_from relaxed the crystal itself. Its time sums all of its runs on this crystal, with any search of magnetic orders. A method with structure_from starts from that ground state, whose runs its time leaves out, and so does one with relaxed_again_from, which then relaxes the crystal by its own method. Runs on elements and free atoms, which many crystals share, are mostly left out too. Machines differ, so like runs' times can differ severalfold. K-points are counted before symmetry."], "calculated": {"the local density approximation": [{"method": "LDA", "program": "our DFT code", "notes": ["Its PAW files were made for PBE, and in tests two programs' LDA formation energies typically differed by 0.01 eV per atom, and by 0.02 in oxides."], "values": {"formation energy": -0.821}, "vCPU_hours": 0.0089, "longest_run": "Our DFT code, LDA relaxation (2 atoms, 7×7×7 k-mesh, 4 steps): 2 s on 4 vCPUs (AMD EPYC)"}], "GGAs": [{"method": "AM05", "program": "VASP 6.6.1", "values": {"formation energy": -0.762}}, {"method": "BLYP", "program": "our DFT code", "values": {"formation energy": -0.897}, "vCPU_hours": 0.016, "longest_run": "Our DFT code, BLYP relaxation (2 atoms, 7×7×7 k-mesh, 5 steps): 6 s on 4 vCPUs (Intel Xeon)"}, {"method": "PBE", "program": "VASP 6.6.1", "values": {"formation energy": -0.793}}, {"method": "PBE", "program": "our DFT code", "values": {"formation energy": -0.797}, "vCPU_hours": 0.0078, "longest_run": "Our DFT code, PBE relaxation (2 atoms, 7×7×7 k-mesh, 4 steps): 2 s on 4 vCPUs (AMD EPYC)"}, {"method": "PBEsol", "program": "our DFT code", "values": {"formation energy": -0.803}, "vCPU_hours": 0.0078, "longest_run": "Our DFT code, PBEsol single point (2 atoms, 10×10×10 k-mesh): 2 s on 4 vCPUs (Intel Xeon)"}, {"method": "PBEsol", "program": "VASP 6.6.1", "values": {"formation energy": -0.8}}, {"method": "revPBE", "program": "our DFT code", "values": {"formation energy": -0.755}, "vCPU_hours": 0.011, "longest_run": "Our DFT code, revPBE single point (2 atoms, 7×7×7 k-mesh, spin-polarised): 3 s on 4 vCPUs (Intel Xeon)"}, {"method": "RPBE", "program": "our DFT code", "values": {"formation energy": -0.741}, "vCPU_hours": 0.0089, "longest_run": "Our DFT code, RPBE single point with band energies (2 atoms, 6×6×6 k-mesh, bands at 68 k-points): 3 s on 4 vCPUs (Intel Xeon)"}], "GGAs with dispersion forces": [{"method": "BEEF-vdW", "program": "VASP 6.6.1", "values": {"formation energy": -0.777}}, {"method": "optB86b-vdW", "program": "VASP 6.6.1", "values": {"formation energy": -0.838}}, {"method": "optB88-vdW", "program": "VASP 6.6.1", "values": {"formation energy": -0.889}}, {"method": "PBE+D3", "program": "our DFT code", "values": {"formation energy": -0.766}, "vCPU_hours": 0.014, "longest_run": "Our DFT code, PBE+D3 single point (2 atoms, 7×7×7 k-mesh, spin-polarised): 4 s on 4 vCPUs (Intel Xeon)"}, {"method": "rev-vdW-DF2", "program": "VASP 6.6.1", "values": {"formation energy": -0.839}}, {"method": "revPBE+D3", "program": "our DFT code", "values": {"formation energy": -0.722}, "vCPU_hours": 0.01, "longest_run": "Our DFT code, revPBE+D3 relaxation (2 atoms, 7×7×7 k-mesh, 5 steps): 2 s on 4 vCPUs (AMD EPYC)"}, {"method": "rVV10", "program": "VASP 6.6.1", "values": {"formation energy": -0.77}}, {"method": "vdW-DF-cx", "program": "VASP 6.6.1", "values": {"formation energy": -0.83}}, {"method": "vdW-DF2", "program": "VASP 6.6.1", "values": {"formation energy": -0.852}}, {"method": "vdW-DF3-opt2", "program": "VASP 6.6.1", "values": {"formation energy": -0.836}}], "meta-GGAs": [{"method": "LAK", "program": "VASP 6.6.1", "values": {"formation energy": -0.864}}, {"method": "MS2", "program": "VASP 6.6.1", "values": {"formation energy": -0.93}}, {"method": "OFR2", "program": "VASP 6.6.1", "notes": ["In our tests this functional took one or more elements, which it isn't run on, to energies that seem too low by over 0.1 eV per atom. A compound could do the same."], "values": {"formation energy": -0.867}}, {"method": "revTPSS", "program": "VASP 6.6.1", "notes": ["In our tests this functional took one or more elements, which it isn't run on, to energies that seem too low by over 0.1 eV per atom. A compound could do the same."], "values": {"formation energy": -0.834}}, {"method": "r²SCAN", "program": "our DFT code", "values": {"formation energy": -0.939, "cohesive energy": 4.1}, "vCPU_hours": 0.019, "longest_run": "Our DFT code, r²SCAN single point (2 atoms, 7×7×7 k-mesh, spin-polarised): 5 s on 4 vCPUs (AMD EPYC)"}, {"method": "r²SCAN", "program": "VASP 6.6.1", "values": {"formation energy": -0.939, "cohesive energy": 4.1}}, {"method": "r²SCAN", "program": "ABINIT 10.8.3", "values": {"formation energy": -0.941}}, {"method": "r²SCAN+D3", "program": "our DFT code", "values": {"formation energy": -0.928}, "vCPU_hours": 0.016, "longest_run": "Our DFT code, r²SCAN+D3 single point with band energies (2 atoms, 7×7×7 k-mesh, bands at 11 k-points): 4 s on 4 vCPUs (Intel Xeon)"}, {"method": "r²SCAN+D4", "program": "our DFT code", "values": {"formation energy": -0.954}, "vCPU_hours": 0.023, "longest_run": "Our DFT code, r²SCAN+D4 single point (2 atoms, 7×7×7 k-mesh, spin-polarised): 7 s on 4 vCPUs (Intel Xeon)"}, {"method": "r²SCAN+rVV10", "program": "our DFT code", "values": {"formation energy": -0.943, "cohesive energy": 4.24}, "vCPU_hours": 0.022, "longest_run": "Our DFT code, r²SCAN+rVV10 single point with band energies (2 atoms, 7×7×7 k-mesh, bands at 68 k-points): 6 s on 4 vCPUs (Intel Xeon)"}, {"method": "r²SCAN-L", "program": "VASP 6.6.1", "notes": ["In our tests this functional took one or more elements, which it isn't run on, to energies that seem too low by over 0.1 eV per atom. A compound could do the same."], "values": {"formation energy": -0.888}}, {"method": "SCAN", "program": "VASP 6.6.1", "values": {"formation energy": -0.936}}], "hybrid functionals": [{"method": "B3LYP", "program": "our DFT code", "values": {"formation energy": -1.014}, "vCPU_hours": 0.11, "longest_run": "Our DFT code, B3LYP relaxation (2 atoms, 5×5×5 k-mesh, 4 steps): 18 s on 16 vCPUs (AMD EPYC)"}, {"method": "HSE06", "program": "our DFT code", "values": {"formation energy": -0.939}, "vCPU_hours": 0.086, "longest_run": "Our DFT code, HSE06 relaxation (2 atoms, 5×5×5 k-mesh, 3 steps): 11 s on 16 vCPUs (AMD EPYC)"}, {"method": "HSE06", "program": "VASP 6.6.1", "values": {"formation energy": -0.94}}, {"method": "HSE06+D3", "program": "our DFT code", "values": {"formation energy": -0.93}, "vCPU_hours": 0.12, "longest_run": "Our DFT code, HSE06+D3 relaxation (2 atoms, 5×5×5 k-mesh, 4 steps): 13 s on 16 vCPUs (Intel Xeon)"}, {"method": "HSEsol", "program": "our DFT code", "values": {"formation energy": -0.961}, "vCPU_hours": 0.11, "longest_run": "Our DFT code, HSEsol relaxation (2 atoms, 5×5×5 k-mesh, 4 steps): 15 s on 16 vCPUs (AMD EPYC)"}, {"method": "PBE0", "program": "our DFT code", "values": {"formation energy": -0.94}, "vCPU_hours": 0.12, "longest_run": "Our DFT code, PBE0 single point with band energies (2 atoms, 5×5×5 k-mesh, bands at 2 k-points): 12 s on 16 vCPUs (Intel Xeon)"}, {"method": "r²SCAN0", "program": "our DFT code", "values": {"formation energy": -1.02}, "vCPU_hours": 0.17, "longest_run": "Our DFT code, r²SCAN0 relaxation (2 atoms, 5×5×5 k-mesh, 4 steps): 32 s on 16 vCPUs (Intel Xeon)"}, {"method": "r²SCANh", "program": "our DFT code", "values": {"formation energy": -0.973}, "vCPU_hours": 0.078, "longest_run": "Our DFT code, r²SCANh relaxation (2 atoms, 5×5×5 k-mesh, 3 steps): 10 s on 16 vCPUs (AMD EPYC)"}]}}